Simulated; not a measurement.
{"formula": "CaAu2GaAl", "space_group": "P4/nmm", "property": "relaxed structure and formation energy", "method": {"name": "r²SCAN", "program": "our DFT code", "known_error": "On alloys and other crystals with few anions or none in our tests, it missed measured formation enthalpies by 0.05 eV per atom and volumes by 1.5% on average. Its competing phases and elements may have used any of our builds. Put on one zero, their energies agreed within 0.13 meV per atom in nine of ten, but about one magnetic run in fifty ended in another state."}, "notes": ["A learned potential took the relaxation's first steps, and DFT finished it. No distortion of lower symmetry was looked for, except any that an order of spins or orbitals brings, so the crystal may be unstable against one.", "The values with spin–orbit coupling rest on a further run, with no atom moved. All the others leave it out. In our tests on six compounds, our DFT code and VASP differed by 0.01 eV per atom on average in the coupling's effect on the formation energy.", "The hull is built from a list of measured and predicted phases of these elements, in the same method. Most of those were relaxed by a learned potential and then loosely by DFT, which in a few left the potential's cell as it was.", "In our tests the cohesive energies of 22 transition metals missed by 0.4 eV per atom on average, and a compound carries its elements' errors in proportion.", "The states at the Fermi level are averaged over about 0.1 eV.", "A label such as Au1 counts that element's sites, in the structure's order.", "The formation energy is relative to fcc Ca, fcc Au, α-Ga and fcc Al."], "values": {"formation_energy_eV_per_atom": -0.644, "energy_above_hull_meV_per_atom": 14, "cohesive_energy_eV_per_atom": 3.72, "band_gap_eV": 0.0, "states_at_fermi_level_per_eV_per_atom": 0.38, "unenhanced_sommerfeld_coefficient_mJ_per_K2_per_mol_of_atoms": 0.89, "density_g_per_cm3": 8.72, "volume_Å3_per_atom": 20.21, "magnetic_order": "none", "formation_energy_with_spin_orbit_eV_per_atom": -0.668, "band_gap_with_spin_orbit_eV": 0.0, "states_at_fermi_level_with_spin_orbit_per_eV_per_atom": 0.38, "dimensions_of_bonding": 3, "is_polar": false, "nearest_neighbours_Å": {"Au–Al": 2.48, "Au–Ga": 2.62, "Ca–Au": 3.31}, "neighbours": {"Ca": "8 Au (4 at 3.31 and 4 at 3.45 Å), 4 Al at 3.38 Å and 4 Ga at 3.39 Å", "Au1": "4 Al at 2.56 Å, 4 Au at 3.10 Å and 4 Ca at 3.45 Å [distorted cuboctahedron]", "Au2": "1 Al at 2.48 Å, 4 Ga at 2.62 Å and 4 Ca at 3.31 Å", "Ga": "4 Au at 2.62 Å, 4 Ga at 3.10 Å and 4 Ca at 3.39 Å [distorted cuboctahedron]", "Al": "5 Au (1 at 2.48 and 4 at 2.56 Å) and 4 Ca at 3.38 Å"}, "lowest_mixture_of_other_formulas": [{"formula": "Ca2Au6Al3", "space_group": "R-3c", "share_of_atoms": 0.347, "formation_energy_eV_per_atom": -0.683, "structure_is_from": "OQMD"}, {"formula": "CaAuGa", "space_group": "Imm2", "share_of_atoms": 0.284, "formation_energy_eV_per_atom": -0.776, "structure_is_by_analogy": true}, {"formula": "Ca2Au3Ga5", "space_group": "Ibam", "share_of_atoms": 0.21, "formation_energy_eV_per_atom": -0.584, "structure_is_from": "Alexandria"}, {"formula": "AuAl2", "space_group": "Fm-3m", "share_of_atoms": 0.158, "formation_energy_eV_per_atom": -0.483, "structure_is_from": "the Materials Project"}], "energy_above_that_mixture_meV_per_atom": 14}, "structure": {"origin_choice": 2, "cell": {"a": 4.385, "c": 10.511}, "sites": [["Ca", "2c", 0.25, 0.25, 0.2539], ["Au", "2a", 0.75, 0.25, 0], ["Au", "2c", 0.25, 0.25, 0.6373], ["Ga", "2b", 0.75, 0.25, 0.5], ["Al", "2c", 0.25, 0.25, 0.8736]], "relaxed_in": "r²SCAN", "before_relaxation": {"source": "a calculated one from the Open Quantum Materials Database", "space_group": "P4/nmm", "origin_choice": 2, "cell": {"a": 4.409, "c": 10.706}, "sites": [["Ca", "2c", 0.25, 0.25, 0.2514], ["Au", "2a", 0.75, 0.25, 0], ["Au", "2c", 0.25, 0.25, 0.6403], ["Ga", "2b", 0.75, 0.25, 0.5], ["Al", "2c", 0.25, 0.25, 0.8736]]}}, "notes_on_the_results": {"notes": ["Another structure of this formula, one from OQMD in space group P4/nmm too but with its atoms arranged differently, lies 13 meV per atom below the crystal. That structure has a formation energy of −0.657 eV per atom and 20.2 Å³ per atom, and is listed with 10 atoms in its primitive cell. On its own mesh of k-points, that structure's gap is zero in r²SCAN.", "The CaAuGa in the mixture lies 7 meV per atom below a measured form, which is in space group Pnma (COD 1510615).", "No lower state came from starting with parallel spins."]}, "run_times": {"relaxation_and_ground_state": ["The learned potential PET-MAD, first guess at the structure, which DFT may not use (10 atoms): 12 s on 4 vCPUs (AMD EPYC).", "Our DFT code, r²SCAN single point, 5 runs (10 atoms): from 11 s (192 k-points, light settings) to 20 s (192 k-points, spin-polarised, light settings) on 4 vCPUs (AMD EPYC), summing to 77 s.", "Our DFT code, r²SCAN relaxation, 2 runs (10 atoms, 5 steps): 9 s (196 k-points) and 10 s (432 k-points) on 16 vCPUs (AMD EPYC).", "Our DFT code, r²SCAN single point with band energies (10 atoms, 256 k-points, bands at 115 k-points): 14 s on 16 vCPUs (AMD EPYC).", "Our DFT code, r²SCAN single point with density of states (10 atoms, 147 k-points, 1,176-point k-mesh for the density of states): 9 s on 16 vCPUs (AMD EPYC).", "Our DFT code, r²SCAN+SOC single point with density of states (10 atoms, 147 k-points, 1,176-point k-mesh for the density of states): 36 s on 16 vCPUs (AMD EPYC).", "Together these used 27 vCPU-minutes."]}}